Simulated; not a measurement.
{"formula": "NdAuPb", "space_group": "P6_3/mmc", "property": "orbital make-up of the electronic states", "method": {"name": "r²SCAN, with Löwdin's projections of the states", "program": "our DFT code", "known_error": "In our tests on 61 crystals, our DFT code and VASP agreed within 0.05 eV on a centre and 1 point on a share nine times in ten, but another choice of orbitals often changes a share by 10 to 60% of itself, and typically moves a centre by 0.1 eV, or by 0.3 for an early metal's d and 0.7 for a metal's p."}, "notes": ["Our DFT code projects the states on free atoms' orbitals, made orthogonal by Löwdin's method, and our own script averages over energy, so counts and shares are approximate.", "A shell's centre is the mean energy of the middle 80% of its filled states, over all its element's atoms, and its marks are the means around their 10% and 90% points. Its count includes its share of the bonds, so a formally empty shell has one too.", "Energies are from the Fermi level, and states are counted down to −12 eV, or −17 for Nd 5d, Pb 6s and Pb 6p. A shell may have gaps between its marks, so its centre is a mean and needn't be a level. Weight in a distant band can pull a mark far out, and the centre too.", "Densities of states are of both spins, and are converged to about 5%, except beside narrow peaks and in dips. Those at the Fermi level are averaged over about 0.1 eV, so beside a steep edge they take in its tail.", "The rest of the states lies in shells that aren't named, such as most elements' outer s, or in no orbital, as between the atoms. Most metals' empty p shells aren't projected on, so their neighbours' counts and shares take in part of that weight.", "The d shell of Nd is wide enough to take in part of the neighbours' states, so its weight in the filled states and at the Fermi level can be too high.", "These states are calculated without spin–orbit coupling, which would split Au 5d and Pb 6p.", "The remaining notes are on the crystal's structure and ground state.", "A real form can lie above another if it is made at high pressure or temperature. DFT can also misrank two forms, as r²SCAN puts rutile above anatase, and hcp Co above bcc.", "Nd is calculated as trivalent, with its 4f electrons held in the core, so their moment and levels are left out. Its PAW file is pslibrary's, regenerated with an added f projector that was set by agreement with VASP.", "The ground state's values with spin–orbit coupling are our DFT code's without it, plus the changes that VASP finds in r²SCAN, since our DFT code can't add it with our PAW files that hold 4f electrons in the core."], "structure": {"cell": {"a": 4.809, "c": 7.895}, "sites": [["Nd", "2a", 0, 0, 0], ["Au", "2c", "1/3", "2/3", 0.25], ["Pb", "2d", "1/3", "2/3", 0.75]], "relaxed_in": "r²SCAN", "starting_structure": "a calculated one from the Materials Project"}, "values": {"filled_shells": {"Nd 5d": {"electrons_per_atom": 2.1, "centre_eV": -2.33, "lower_mark_eV": -7.0, "upper_mark_eV": -0.4}, "Au 5d": {"electrons_per_atom": 9.6, "centre_eV": -4.87, "lower_mark_eV": -5.6, "upper_mark_eV": -4.0}, "Pb 6s": {"electrons_per_atom": 1.5, "centre_eV": -9.18, "lower_mark_eV": -10.0, "upper_mark_eV": -4.2}, "Pb 6p": {"electrons_per_atom": 3.1, "centre_eV": -2.51, "lower_mark_eV": -5.6, "upper_mark_eV": -0.6}}, "states_at_the_fermi_level_per_eV_per_atom": 0.34, "mean_states_per_eV_per_atom_in_ranges_from_the_fermi_level": {"−1.5 to 0 eV": 0.55, "−0.3 to 0 eV": 0.3, "0 to 0.3 eV": 0.4, "0 to 1.5 eV": 0.48}, "shares_at_the_fermi_level_percent": {"Nd 5d": 64, "Pb 6p": 19, "Au 5d": 8, "Pb 6s": 2, "the rest": 8}, "states_at_the_fermi_level_per_eV_per_atom_of_its_element": {"Nd 5d": 0.66, "Au 5d": 0.082, "Pb 6s": 0.017, "Pb 6p": 0.19}}, "ground_state": {"method": "r²SCAN", "program": "our DFT code", "energy_above_hull_meV_per_atom": 150, "magnetic_order_without_4f_moments": "none"}, "notes_on_the_results": {"notes": ["Within 1.5 eV of the Fermi level the density of states, per eV and atom and averaged over about 0.1 eV, is highest (0.74) at −0.45 eV. It stays above half of that from −2.33 to −0.23 eV, which reaches beyond those 1.5 eV. Within 1.5 eV of the Fermi level it is lowest (0.27) at +1.35 eV.", "The remaining notes are on the crystal's structure and ground state.", "The crystal lies 150 meV per atom above another structure of this formula, one built by analogy with a form of GdAuPb, in space group F-43m."]}, "run_times": {"this_property": ["Our DFT code, r²SCAN single point with density of states (6 atoms, 405 k-points, 2,304-point k-mesh for the density of states, spin-polarised): 25 s on 16 vCPUs (AMD EPYC)."]}}